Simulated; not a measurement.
{"formula": "Mg2PdIn", "space_group": "P6_3/mmc", "property": "plasma frequency and Fermi velocity", "method": {"name": "r²SCAN", "program": "The DFT code and BoltzTraP2 26.3.1", "known_error": "In our tests on 28 metals, its plasma frequencies missed the measured ones by 13% in the median and were mostly too high, most of all in the magnets Fe and FeSn, at 1.7 and 2.6 times the measured."}, "notes": ["BoltzTraP2 interpolated the bands from 720 irreducible k-points. The sums over the Fermi surface are at 300 K, without spin–orbit coupling. The plasma frequency is Drude's, unscreened. All electrons are taken to have one mean free path λ, which isn't calculated. Correlations that make electrons heavier are left out."], "values": {"plasma_frequency_eV": 6.17, "rms_fermi_velocity_1e5_m_per_s": 9.15, "resistivity_times_mean_free_path_1e-16_ohm_m2": 12.7, "lowest_plasma_frequency_eV": 4.76, "highest_plasma_frequency_eV": 6.77, "resistivity_times_mean_free_path_along_best_axis_1e-16_ohm_m2": 11.0, "resistivity_times_mean_free_path_along_worst_axis_1e-16_ohm_m2": 18.1}, "structure": {"cell": {"a": 4.645, "c": 8.48}, "sites": [["Mg", "4f", "1/3", "2/3", 0.5774], ["Pd", "2c", "1/3", "2/3", 0.25], ["In", "2b", 0, 0, 0.25]], "relaxed_in": "r²SCAN", "starting_structure": "a calculated one from the Alexandria database"}, "ground_state": {"method": "r²SCAN", "program": "dft", "energy_above_hull_meV_per_atom": 0, "magnetic_order": "none"}, "notes_on_the_results": {"notes": ["The plasma frequency is 6.77 eV in the ab plane and 4.76 along c, with a root mean square of 6.17. On their own k-mesh, these sums have 0.34 states per eV and atom at the Fermi level.", "The resistivity times λ is 11.0 × 10⁻¹⁶ Ω m² in the ab plane and 18.1 along c, with a harmonic mean of 12.7."]}, "run_times": {"this_property": ["r²SCAN single point with band energies, 2 runs (8 atoms, 405 k-points): 12 s (bands at 56 k-points) and 14 s (bands at 120 k-points) on 4 vCPUs (AMD EPYC).", "r²SCAN single point with band energies, 5 runs (8 atoms, 405 k-points): from 7 s (bands at 264 k-points) to 13 s (bands at 720 k-points) on 16 vCPUs (AMD EPYC), summing to 51 s.", "BoltzTraP2, band interpolation and Boltzmann transport, 4 runs (8 atoms, 6 bands): from 12 s (264 irreducible k-points) to 15 s (120 irreducible k-points) on 4 vCPUs (AMD EPYC), summing to 56 s.", "Together these used 19 vCPU-minutes."]}}